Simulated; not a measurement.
{"formula": "Y2MgRu3", "space_group": "P6_3/mmc", "property": "electric field gradients and quadrupole couplings", "method": {"name": "r²SCAN", "program": "dft", "known_error": "In our tests on 74 crystals, none a known magnet or with a U, 83 quadrupole couplings lay typically 10% from the measured ones, but small ones can be far off, and in four salts with nearly degenerate d orbitals Fe's Mössbauer splittings were mostly 1.6 to 3 times too large."}, "notes": ["The gradients are for atoms at rest. Vzz is the tensor's principal value of largest size. A coupling is the size of eQVzz/h, for the isotope's tabulated quadrupole moment Q (Stone, IAEA, INDC(NDS)-0833, 2021).", "The gradients are those of the magnetic state, whose order, uneven filling of the orbitals or slight distortion can give a site a gradient or an asymmetry that the structure's symmetry forbids. Where it makes a site's atoms differ, the largest is given. An NQR line leaves out the hyperfine field of that order, which would split it.", "The remaining notes are on the crystal's structure and ground state.", "r²SCAN can give a metal moments that are too large, or that the real one lacks, and can choose the wrong order."], "caution": "Some of these results are doubtful; see the notes after them.", "structure": {"cell": {"a": 5.409, "c": 8.843}, "sites": [["Y", "4f", "1/3", "2/3", 0.071], ["Mg", "2a", 0, 0, 0], ["Ru", "6h", 0.8286, 0.6572, 0.25]], "relaxed_in": "r²SCAN", "starting_structure": "a calculated one from the Open Quantum Materials Database"}, "values": {"sites": {"Y": {"Vzz_1e21_V_per_m2": -0.7, "asymmetry": 0.0}, "Mg": {"Vzz_1e21_V_per_m2": -2.09, "asymmetry": 0.0, "Vzz_axis": "along c", "isotope": "25Mg", "quadrupole_coupling_size_MHz": 10.0, "highest_NQR_line_MHz": 3.01}, "Ru": {"Vzz_1e21_V_per_m2": 3.17, "asymmetry": 0.99, "isotope": "101Ru", "quadrupole_coupling_size_MHz": 35.2, "highest_NQR_line_MHz": 9.33}}}, "ground_state": {"method": "r²SCAN", "program": "dft", "energy_above_hull_meV_per_atom": 54, "magnetic_order": "ferromagnetic", "kind_of_order_is_decided_in_this_method": false}, "notes_on_the_results": {"notes": ["At Y and Ru, a coarser mesh of k-points may change the gradient by up to a quarter, or by 0.04 × 10²¹ V/m² where it is small.", "Where the asymmetry is near 1, Vzz's sign and axis say little.", "The remaining notes are on the crystal's structure and ground state.", "The magnetic order is undecided, since the lowest states are too close to rank with confidence.", "The ground state leaves out spin–orbit coupling, which is strong on Ru, and can change or remove the moments, and with them the order and any gap."]}, "run_times": {"this_property": ["r²SCAN single point with electric field gradients, 2 runs (12 atoms, spin-polarised): 25 s (486 k-points) and 41 s (1,152 k-points) on 16 vCPUs (AMD EPYC)."]}}